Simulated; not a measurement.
{"film": "amorphous In–Ga–Zn oxide (In:Ga:Zn = 5:1:3)", "defect": "an oxygen vacancy", "method": "Plane-wave PAW DFT in VASP 6.6.1, with the potentials In_d, Ga_d_GW, Zn, O and H, at 450 eV, in a periodic amorphous cell of about 72 metal atoms, made self-consistent at the one k-point (¼, ¼, ¼). Each run begins with a rough one in PBEsol, which in a charged cell gives a BRMIX warning, as it starts from neutral atoms. Every run is a single point at a structure that r²SCAN relaxed in our DFT code, in a cell that a learned potential had quenched. A defect's structure is a minimum from a search about one site. It needn't be the lowest there, nor its charge the stable one. The cell has one defect for about 100 O, and a uniform background cancels any charge. Its O are matched to the perfect film's by the least movement, which also names any vacant site, and a distance from the defect is from the nearest of that site and its H. r²SCAN and LAK are meta-GGAs, and HSE06 is a screened hybrid. A shift is a core electron's binding energy, as XPS sees it, less its element's mean in the perfect cell. An initial-state shift has no hole, and is that of the depth of r²SCAN's 1s level, for the metals too. A shift with the hole comes from the cost in total energy of taking an electron from one atom's O 1s, In 3d, Ga 2p or Zn 2p shell and out of the cell, while the valence electrons relax, without spin, and the atoms and the other core electrons are held. That cost less the 1s level's depth is set against its mean over eight O, or two atoms of that metal, drawn at random from the perfect cell, and the difference is added to the initial-state shift. A defect's cell is aligned with the perfect one on the levels of the half of the atoms that lie furthest from the defect. The atoms described are any hydroxyl's O, the nearest metal to any H on metal and, where electrons are trapped, the nearby metal or pair of metals whose spheres gain most s electrons in r²SCAN. Beside an H, those must also match the metals that hold the electrons in our DFT code. If that leaves no O or no metal, the most changed one is added, which is that within 4 Å whose 1s level the defect moves most, up or down. In, Ga and Zn count as bonded to O within 2.65, 2.35 and 2.5 Å, and to H within 2.45, 2.2 and 2.25, and H to O within 1.3.", "film's_making": "The film is modelled by 6 cubic, periodic and stoichiometric cells of 168 atoms, with no surface and no hydrogen of their own. A learned potential cooled each from a melt, at 10 K/ps from 1,900 to 700 K, at no pressure. 2 more of this film's cells were dropped for beginning to crystallise. r²SCAN relaxed the cells to zero pressure, though a cube keeps a shear stress of about 1 GPa, and aged them: it put a vacancy (neutral, and +2) or a proton at each O, or a hydride beside each metal atom, relaxed, undid that and relaxed again, and kept any form that was over 0.04 eV lower with no O–O or metal–metal bond. A wider search can still find lower ones. A sputtered or ALD film isn't made so, and its structure may differ.", "known_errors": "An initial-state shift can have the wrong sign beside a defect: in our first 450 or so defects, r²SCAN's hole added 0.4 to 1.0 eV at a hydroxyl, and took 0.3 to 1.0 eV from a metal with trapped electrons, 0.2 ± 0.1 from a hydride's metal and 0.1 ± 0.2 from an O beside a vacancy. Beside a charged defect that was alone, with no free carriers, the shifts would be roughly 0.2 eV higher for each positive charge and lower for each negative one, which can be 100% of them, and that isn't added. The few drawn atoms leave the zero of the shifts with a hole unsure by about 0.04 eV, or 8% of a shift of 0.5 eV. In five defects' cells, a cutoff of 600 eV or four k-points moved r²SCAN's shifts by at most 0.01 eV, or 2% of their mean size. Between gases, such shifts were within about 5% of those of PySCF with all electrons, though each metal had only two or three gases. No larger cell was tried, and no second code has repeated a film.", "lab_check": "Against hydroxyls' measured O 1s shifts in eight crystalline hydroxides and oxyhydroxides, r²SCAN's were 14% (0.16 eV) off on average, mostly too small, which passes our bar of 25%. LAK's and HSE06's were 12% off. In amorphous InGaZnO₄, ZnGa₂O₄ and ZnAl₂O₄, seven separations of O 1s from a metal's line, less the same in that metal's own oxide, were 92% (0.23 eV) off in r²SCAN, which misses that bar, though the sources themselves scatter by 0.1 to 0.3 eV. The shifts of metal–metal bonds in GaSe and InSe had the right sign and were 33% too small, but are too few for a test. No shift at a vacancy or a hydride was checked.", "series": "XPS shifts: oxygen vacancies in amorphous In–Ga–Zn oxide (In:Ga:Zn = 5:1:3)", "cell": {"name": "cell 4, site 84", "atoms_with_no_defect": "In40 Ga8 Zn24 O96", "side_Å": 13.02, "film's_density_g/cm³": 6.31}, "charge": "+2", "metals_about_the_vacant_site_in_the_perfect_film": "In2Zn2", "atoms_within_4_Å_of_the_defect_or_described_below,_by_their_numbers_in_this_cell,_xyz_in_Å": "the vacant site: 0.00 0.00 0.00; Zn 65: 0.36 1.04 1.99; O 144: 0.66 2.42 0.74; In 4: 0.35 2.19 -1.40; Zn 54: 0.50 -2.01 1.87; In 1: 2.72 -0.46 -0.58; O 78: -0.49 0.91 -2.70; O 95: 2.00 -2.17 0.45; O 132: 2.28 1.42 -1.40; O 148: 1.61 -1.49 -2.20; O 97: 1.31 -0.39 2.81; Ga 43: 0.08 -0.81 -3.02; O 134: -1.43 -1.94 2.03; O 98: -1.37 -1.71 -2.37; O 129: -3.22 0.52 0.02; Zn 68: -2.83 -0.83 -1.49; O 149: -1.25 0.89 2.99; O 133: -1.58 3.15 -0.93; O 127: 3.54 0.80 0.93; Zn 58: 1.60 -3.23 -1.29; Zn 70: -3.03 1.34 2.16", "about_this_form": ["The film doesn't go back once this defect is undone, so its changes include a lasting rearrangement."], "atoms": [{"line": "O 1s of atom 144", "is": "the most changed O within 4 Å", "neighbours_(and_how_many_O_each_metal_has)": "Zn at 1.89 Å (3 O), In at 2.18 Å (5 O), In at 2.27 Å (5 O), In at 2.27 Å (5 O)", "from_the_defect_Å": 2.61, "in_the_perfect_film": "Zn at 1.98 Å (4 O), In at 2.12 Å (5 O), In at 2.17 Å (5 O), In at 2.26 Å (6 O)", "moved_from_there_Å": 0.17, "initial-state_shift_in_r²SCAN_eV": 1.19, "of_which_the_change_from_the_perfect_film_eV": 0.71, "shift_with_the_hole_eV": {"r²SCAN": 1.04, "LAK": 1.07, "HSE06": 1.11}}, {"line": "Zn 2p of atom 65", "is": "the most changed metal within 4 Å", "neighbours": "O at 1.89, 1.90 and 1.90 Å; nearest metal Zn at 3.06 Å", "from_the_defect_Å": 2.28, "in_the_perfect_film": "O at 1.94, 1.98, 1.98 and 1.98 Å; nearest metal Zn at 2.88 Å", "moved_from_there_Å": 0.31, "initial-state_shift_in_r²SCAN_eV": 1.43, "of_which_the_change_from_the_perfect_film_eV": 1.21, "shift_with_the_hole_eV": {"r²SCAN": 1.23, "LAK": 1.22, "HSE06": 1.3}}], "other_atoms_within_4_Å": {"columns": "the atom (and its neighbours), its distance from the defect in Å, its initial-state shift in r²SCAN, and the change in that from the perfect film, in eV", "rows": ["In 4 (5 O, was 6 O) 2.62 0.07 0.28", "Zn 54 (4 O) 2.79 0.42 0.18", "In 1 (5 O, was 6 O) 2.82 0.36 0.31", "O 78 (InGaZn, was InGaZn2) 2.89 -0.14 -0.40", "O 95 (In2Zn2) 2.99 0.57 0.21", "O 132 (In3) 3.02 -0.01 0.41", "O 148 (In2GaZn) 3.10 0.18 0.16", "O 97 (Zn4) 3.13 0.98 0.42", "Ga 43 (4 O) 3.13 -0.33 -0.18", "O 134 (InGaZn, was InGaZn2) 3.15 0.35 -0.29", "O 98 (GaZn2) 3.23 -0.52 0.10", "O 129 (In2Zn2) 3.26 0.00 -0.11", "Zn 68 (4 O) 3.30 0.06 -0.59", "O 149 (In2Zn2) 3.36 0.53 0.20", "O 133 (In4) 3.65 0.33 0.36", "O 127 (In3Zn) 3.74 0.54 0.12", "Zn 58 (4 O) 3.83 0.12 0.13", "Zn 70 (5 O) 3.96 0.03 0.34"]}, "initial-state_shifts_in_r²SCAN_of_the_cell's_95_O": {"mean_change_from_the_perfect_film_of_the_12_within_4_Å_eV": 0.16, "greatest_eV": {"here": 1.19, "at_the_same_sites_in_the_perfect_film": 0.92}, "number_over_+0.8_eV": {"here": 3, "at_the_same_sites_in_the_perfect_film": 1}}, "rough_addition_to_the_shifts_beside_the_defect_if_it_were_alone,_with_no_background_or_free_carriers,_as_a_point_charge_in_the_film's_calculated_static_permittivity_eV": 0.36, "mean_seconds_for_one_hole_on_16_vCPUs,_with_the_last_two_starting_from_r²SCAN's_orbitals": {"the start in PBEsol": 250, "r²SCAN": 378, "LAK": 576, "HSE06": 2174}, "run_times": ["r²SCAN ground state, with core levels and field gradients, in VASP, 2 runs (167 to 168 atoms): 646 to 704 s each on 16 vCPUs (AMD EPYC).", "single points with a core hole in r²SCAN, then LAK, then HSE06, in VASP, 2 runs (167 atoms): 3,331 to 3,427 s each on 16 vCPUs (Intel Xeon).", "LAK ground state, with core levels and field gradients, in VASP (167 atoms): 754 s on 16 vCPUs (AMD EPYC).", "HSE06 ground state, with core levels and field gradients, in VASP (167 atoms): 4,125 s on 16 vCPUs (AMD EPYC)."]}